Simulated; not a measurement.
{"formula": "Y8Pt", "space_group": "P-62m", "property": "magnetic ground state among collinear orders", "method": {"name": "r²SCAN", "program": "dft", "known_error": "On metals with no moment on V to Ni or in an f shell in our tests, it told rightly whether a magnet has a net moment or is an antiferromagnet in 4 of 7, gave moments to 7 of 18 that have no magnetic order, and made weak magnets' moments several times too large. Its competing phases and elements may have used any of our builds. Put on one zero, their energies agreed within 0.13 meV per atom in nine of ten, but about one magnetic run in fifty ended in another state."}, "notes": ["The moments are spins alone, and a site's is that within a sphere whose radius is about 0.4 of its atom's shortest bond.", "A label such as Y1 counts that element's sites, in the structure's order.", "The values with spin–orbit coupling rest on a further run, with no atom moved and the spins started along c. All the others leave it out."], "caution": "Some of these results are doubtful; see the notes after them.", "values": {"magnetic_order": "ferromagnetic", "kind_of_order_is_decided_in_this_method": false, "net_moment_μB_per_formula_unit": 1.12, "magnetisation_T": 0.048, "site_moments_μB": {"Y1": 0.08, "Y2": 0.05, "Y3": 0.06}, "spin_polarisation_at_fermi_level_percent": -18, "with_spin_orbit": {"net_spin_moment_μB_per_formula_unit": 0.68}, "without_it_on_the_same_k_points": {"net_spin_moment_μB_per_formula_unit": 1.0}, "list_of_orders": [{"order": "parallel spins", "energy_meV_per_magnetic_atom": 0}, {"order": "no moments", "energy_meV_per_magnetic_atom": 3.1}]}, "structure": {"cell": {"a": 9.21, "c": 3.731}, "sites": [["Y", "2c", "1/3", "2/3", 0], ["Y", "3f", 0.2405, 0, 0], ["Y", "3g", 0.6087, 0, 0.5], ["Pt", "1b", 0, 0, 0.5]], "relaxed_in": "r²SCAN", "starting_structure": "a calculated one from the Open Quantum Materials Database"}, "ground_state": {"method": "r²SCAN", "program": "dft", "energy_above_hull_meV_per_atom": 37}, "notes_on_the_results": {"notes": ["By their coarse meshes of k-points, the list's energies can be several meV off.", "The polarisation is averaged over about 0.1 eV, and is negative since it favours the minority spin.", "The magnetic order is undecided, since the lowest states are too close to rank with confidence. One of them has no moments, and the values are for another. DFT often gives a metal weak moments that the real one lacks, so this one's may not be real.", "This is the lowest state found from nine collinear starts. The list's distances and energies, per Y, are from rougher runs with fewer k-points, on the structure relaxed from parallel spins. With the full k-points, and relaxed only where that promised a gain, the best other state lies 3.3 meV per Y higher.", "Spin–orbit coupling takes the ground state's density of states at the Fermi level from 0.95 to 1.16 per eV per atom. So large a change may come from a sharp peak, and is then unreliable."]}}